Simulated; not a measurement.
{"formula": "Ca3Zn2Al7", "space_group": "R-3m", "property": "relaxed structure and formation energy", "method": {"name": "r²SCAN", "program": "dft", "known_error": "On alloys and other crystals with few anions or none in our tests, it missed measured formation enthalpies by 0.05 eV per atom and volumes by 1.5% on average. Its competing phases and elements may have used any of our builds. Put on one zero, their energies agreed within 0.13 meV per atom in nine of ten, but about one magnetic run in fifty ended in another state."}, "notes": ["A learned potential took the relaxation's first steps, and DFT finished it. No distortion of lower symmetry was looked for, except any that an order of spins or orbitals brings, so the crystal may be unstable against one.", "The hull is built from a list of measured and predicted phases of these elements, in the same method. Most of those were relaxed by a learned potential and then loosely by DFT, which in a few left the potential's cell as it was.", "The states at the Fermi level are averaged over about 0.1 eV.", "A label such as Ca1 counts that element's sites, in the structure's order.", "The formation energy is relative to fcc Ca, hcp Zn and fcc Al.", "Our list of phases has no other structure of this formula, so none was compared."], "values": {"formation_energy_eV_per_atom": -0.315, "energy_above_hull_meV_per_atom": 22, "cohesive_energy_eV_per_atom": 3.18, "band_gap_eV": 0.0, "states_at_fermi_level_per_eV_per_atom": 0.35, "unenhanced_sommerfeld_coefficient_mJ_per_K2_per_mol_of_atoms": 0.83, "density_g_per_cm3": 3.08, "volume_Å3_per_atom": 19.76, "magnetic_order": "none", "dimensions_of_bonding": 3, "is_polar": false, "nearest_neighbours_Å": {"Zn–Al": 2.63, "Al–Al": 2.75, "Ca–Al": 3.23, "Ca–Zn": 3.24}, "neighbours": {"Ca1": "6 Zn at 3.24 Å, 12 Al at 3.50 Å and 2 Ca at 3.71 Å", "Ca2": "12 Al (6 at 3.23 and 6 at 3.30 Å) and 4 Ca (3 at 3.48 and 1 at 3.71 Å)", "Zn": "6 Al (3 at 2.63 and 3 at 2.67 Å), 3 Ca at 3.24 Å and 3 Zn at 3.24 Å", "Al1": "6 Al at 2.79 Å and 6 Ca at 3.30 Å [icosahedron]", "Al2": "2 Zn at 2.63 and 2.67 Å, 5 Al (2 at 2.75, 1 at 2.79 and 2 at 2.85 Å) and 5 Ca (2 at 3.23, 1 at 3.30 and 2 at 3.50 Å) [icosahedron]"}, "lowest_mixture_of_other_formulas": [{"formula": "CaZnAl3", "space_group": "I4mm", "share_of_atoms": 0.417, "formation_energy_eV_per_atom": -0.314, "structure_is_from": "OQMD"}, {"formula": "CaAl2", "space_group": "Fd-3m", "share_of_atoms": 0.375, "formation_energy_eV_per_atom": -0.363, "structure_is_from": "the Materials Project"}, {"formula": "CaZn2Al2", "space_group": "I4/mmm", "share_of_atoms": 0.208, "formation_energy_eV_per_atom": -0.338, "structure_is_from": "the Materials Project"}], "energy_above_that_mixture_meV_per_atom": 22}, "structure": {"cell": {"a": 5.606, "c": 26.137}, "sites": [["Ca", "3a", 0, 0, 0], ["Ca", "6c", 0, 0, 0.1421], ["Zn", "6c", 0, 0, 0.3352], ["Al", "3b", 0, 0, 0.5], ["Al", "18h", 0.1636, 0.8364, 0.2529]], "relaxed_in": "r²SCAN", "before_relaxation": {"source": "a calculated one from the Alexandria database", "space_group": "R-3m", "cell": {"a": 5.616, "c": 26.519}, "sites": [["Ca", "3a", 0, 0, 0], ["Ca", "6c", 0, 0, 0.1423], ["Zn", "6c", 0, 0, 0.3353], ["Al", "3b", 0, 0, 0.5], ["Al", "18h", 0.1635, 0.8365, 0.2521]]}}, "notes_on_the_results": {"notes": ["The relaxed crystal is itself among the listed phases, one from Alexandria.", "No lower state came from starting with parallel or opposed spins."]}, "run_times": {"relaxation_and_ground_state": ["The learned potential PET-MAD, first guess at the structure, which DFT may not use (12 atoms): 11 s on 4 vCPUs (AMD EPYC).", "r²SCAN single point, 8 runs (12 atoms): from 9 s (196 k-points, light settings) to 22 s (196 k-points, spin-polarised, light settings) on 4 vCPUs (AMD EPYC), summing to 2.0 min.", "r²SCAN single point, 3 runs (24 atoms, spin-polarised, light settings): from 9 s (98 k-points) to 16 s (100 k-points) on 16 vCPUs (AMD EPYC), summing to 35 s.", "r²SCAN relaxation, 2 runs (12 atoms): 9 s (392 k-points, 4 steps) and 10 s (196 k-points, 5 steps) on 16 vCPUs (AMD EPYC).", "r²SCAN single point with band energies (12 atoms, 196 k-points, bands at 98 k-points): 12 s on 16 vCPUs (AMD EPYC).", "Together these used 27 vCPU-minutes."]}}